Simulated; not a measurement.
{"formula": "La2MgPd4P3", "space_group": "P-4m2", "property": "plasma frequency and Fermi velocity", "method": {"name": "r²SCAN", "program": "The DFT code and BoltzTraP2 26.3.1", "known_error": "In our tests on 28 metals, its plasma frequencies missed the measured ones by 13% in the median and were mostly too high, most of all in the magnets Fe and FeSn, at 1.7 and 2.6 times the measured."}, "notes": ["BoltzTraP2 interpolated the bands from 276 irreducible k-points. The sums over the Fermi surface are at 300 K, without spin–orbit coupling. The plasma frequency is Drude's, unscreened. All electrons are taken to have one mean free path λ, which isn't calculated. Correlations that make electrons heavier are left out."], "values": {"plasma_frequency_eV": 2.85, "rms_fermi_velocity_1e5_m_per_s": 3.47, "resistivity_times_mean_free_path_1e-16_ohm_m2": 23.3, "lowest_plasma_frequency_eV": 2.46, "highest_plasma_frequency_eV": 3.02, "resistivity_times_mean_free_path_along_best_axis_1e-16_ohm_m2": 20.9, "resistivity_times_mean_free_path_along_worst_axis_1e-16_ohm_m2": 30.3}, "structure": {"cell": {"a": 4.171, "c": 10.624}, "sites": [["La", "2g", 0, 0.5, 0.2682], ["Mg", "1a", 0, 0, 0], ["Pd", "1c", 0.5, 0.5, 0.5], ["Pd", "1d", 0, 0, 0.5], ["Pd", "2g", 0, 0.5, 0.8578], ["P", "1b", 0.5, 0.5, 0], ["P", "2g", 0, 0.5, 0.6328]], "relaxed_in": "r²SCAN", "starting_structure": "a calculated one from the Alexandria database"}, "ground_state": {"method": "r²SCAN", "program": "dft", "energy_above_hull_meV_per_atom": 114, "magnetic_order": "none"}, "notes_on_the_results": {"notes": ["The plasma frequency is 3.02 eV in the ab plane and 2.46 along c, with a root mean square of 2.85. On their own k-mesh, these sums have 0.48 states per eV and atom at the Fermi level.", "The resistivity times λ is 20.9 × 10⁻¹⁶ Ω m² in the ab plane and 30.3 along c, with a harmonic mean of 23.3."]}, "run_times": {"this_property": ["r²SCAN single point with band energies (10 atoms, 256 k-points, bands at 50 k-points): 20 s on 4 vCPUs (AMD EPYC).", "r²SCAN single point with band energies, 4 runs (10 atoms, 256 k-points): from 11 s (bands at 276 k-points) to 73 s (bands at 320 k-points) on 16 vCPUs, summing to 2.4 min.", "BoltzTraP2, band interpolation and Boltzmann transport, 3 runs (10 atoms): from 4 s (5 bands, 50 irreducible k-points) to 5 s (6 bands, 276 irreducible k-points) on 4 vCPUs (AMD EPYC), summing to 13 s.", "Together these used 40 vCPU-minutes."]}}